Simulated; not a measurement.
{"formula": "Eu5(PO4)3Cl", "space_group": "P6_3/m", "property": "relaxed structure and formation energy", "method": {"name": "r²SCAN", "program": "dft", "known_error": "On oxides and halides in our tests, it missed measured formation enthalpies by 0.07 eV per atom and volumes by 1% on average. Its competing phases and elements may have used any of our builds. Put on one zero, their energies agreed within 0.13 meV per atom in nine of ten, but about one magnetic run in fifty ended in another state."}, "notes": ["A learned potential took the relaxation's first steps, and DFT finished it. No distortion of lower symmetry was looked for, except any that an order of spins or orbitals brings, so the crystal may be unstable against one.", "The hull is built from a list of measured and predicted phases of these elements, in the same method. Most of those were relaxed by a learned potential and then loosely by DFT, which in a few left the potential's cell as it was.", "A label such as Eu1 counts that element's sites, in the structure's order.", "Our list of phases has no other structure of this formula, so none was compared.", "r²SCAN can make the volume of a compound of divalent Eu 5% too small.", "r²SCAN can choose the wrong magnetic order, or give one to a crystal that really has none."], "values": {"formation_energy_eV_per_atom": -3.093, "energy_above_hull_meV_per_atom": 0, "cohesive_energy_eV_per_atom": 5.78, "band_gap_eV": 0.94, "gap_is_direct": true, "least_direct_gap_eV": 0.94, "density_g_per_cm3": 5.95, "volume_Å3_per_atom": 14.37, "magnetic_order": "ferromagnetic", "kind_of_order_is_decided_in_this_method": true, "net_moment_μB_per_formula_unit": 35.0, "dimensions_of_bonding": 3, "is_polar": false, "nearest_neighbours_Å": {"P–O": 1.54, "Eu–O": 2.43, "Eu–Cl": 3.05}, "neighbours": {"Eu1": "9 O (3 at 2.57, 3 at 2.58 and 3 at 2.82 Å)", "Eu2": "6 O at 2.43 to 2.86 Å and 2 Cl at 3.05 Å", "P": "4 O (3 at 1.54 and 1 at 1.55 Å)", "O1, O2 and O3": "1 P at 1.54 to 1.55 Å and 3 Eu at 2.43 to 2.86 Å", "Cl": "6 Eu at 3.05 Å"}, "shortest_distances_of_other_pairs_Å": {"Eu–P": 3.26, "Eu–Eu": 3.55}, "lowest_mixture_of_other_formulas": [{"formula": "Eu5O(PO4)3", "space_group": "P6_3/m", "share_of_atoms": 0.533, "formation_energy_eV_per_atom": -3.148, "structure_is_from": "the Materials Project"}, {"formula": "Eu2(PO4)Cl", "space_group": "Pbcm", "share_of_atoms": 0.381, "formation_energy_eV_per_atom": -3.055, "structure_is_by_analogy": true}, {"formula": "Eu5(PO4)4", "space_group": "P-1", "share_of_atoms": 0.079, "formation_energy_eV_per_atom": -3.07, "structure_is_by_analogy": true}, {"formula": "P", "share_of_atoms": 0.006}], "energy_above_that_mixture_meV_per_atom": -6}, "structure": {"cell": {"a": 9.867, "c": 7.157}, "sites": [["Eu", "4f", "1/3", "2/3", 0.0021], ["Eu", "6h", 0.0085, 0.2548, 0.25], ["P", "6h", 0.4079, 0.3721, 0.25], ["O", "6h", 0.1436, 0.6646, 0.25], ["O", "6h", 0.5303, 0.1194, 0.25], ["O", "12i", 0.0921, 0.3586, 0.5754], ["Cl", "2b", 0, 0, 0]], "relaxed_in": "r²SCAN", "before_relaxation": {"source": "a calculated one from the Materials Project", "space_group": "P6_3/m", "cell": {"a": 9.969, "c": 7.205}, "sites": [["Eu", "4f", "1/3", "2/3", 0.0015], ["Eu", "6h", 0.0087, 0.2541, 0.25], ["P", "6h", 0.4074, 0.3721, 0.25], ["O", "6h", 0.1442, 0.6655, 0.25], ["O", "6h", 0.5299, 0.118, 0.25], ["O", "12i", 0.0915, 0.3576, 0.5752], ["Cl", "2b", 0, 0, 0]]}}, "notes_on_the_results": {"notes": ["Through its 9 O, Eu1 shares faces with 2 Eu, edges with 6 Eu and 3 P, and corners with 3 P. Through its 6 O and 2 Cl, Eu2 shares edges with 10 Eu and 1 P, and corners with 2 Eu and 4 P. Through its 4 O, P shares edges with 3 Eu, and corners with 6 Eu.", "The formation energy is relative to distorted bcc Eu (antiferromagnetic in r²SCAN), black P (measured enthalpies usually start from red P or else from white P, which lies higher), O₂ molecules and Cl₂ molecules.", "The relaxed crystal is itself among the listed phases, one from the Materials Project, and the Materials Project or the COD lists a sample in its space group.", "The band gap is direct, at Γ. Both edges of the gap belong to the majority spin. r²SCAN puts europium's filled 4f states too high, so the real gap may be much wider than r²SCAN's."]}, "run_times": {"relaxation_and_ground_state": ["The learned potential PET-OMat, first guess at the structure, which DFT may not use (42 atoms): 12 s on 4 vCPUs (AMD EPYC).", "r²SCAN single point, 70 runs (spin-polarised): from 10 s (42 atoms, 36 k-points, light settings) to 2.0 min (42 atoms, 96 k-points) on 16 vCPUs (AMD EPYC), summing to 48 min.", "r²SCAN relaxation, 2 runs (42 atoms, 36 k-points, spin-polarised): 24 s (2 steps) and 35 s (5 steps) on 16 vCPUs (AMD EPYC).", "r²SCAN single point with band energies, 2 runs (42 atoms, 96 k-points, spin-polarised): 38 s (bands at 4 k-points) and 62 s (bands at 40 k-points) on 16 vCPUs (AMD EPYC).", "Together these used 14 vCPU-hours."]}}